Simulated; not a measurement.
{"formula": "Na2Sr2USe6", "space_group": "C2/m", "property": "spin–orbit splittings at the band edges", "method": {"name": "r²SCAN with spin–orbit coupling", "program": "dft", "known_error": "In our tests on 11 semiconductors with no atom heavier than tellurium, r²SCAN's split-off energies were typically 5% under the measured ones (in Carrier and Wei, arXiv:cond-mat/0403409), while its gaps are usually too narrow, and its spin splittings have had only one test against measurement (Sakano et al., arXiv:1205.3005)."}, "notes": ["The bands, and so the gap, were made self-consistent with spin–orbit coupling, with no atom moved.", "The crystal has an inversion, which with time reversal keeps every level twofold, so no band's spins are split.", "Coordinates of k are in the reciprocal axes of the conventional cell.", "The remaining notes are on the crystal's structure and ground state.", "With spin–orbit coupling a gap in r²SCAN+rVV10 is usually too narrow, so it needn't be nearer the real one than the gap without."], "caution": "The crystal's structure or ground state is in some doubt; see the notes after the results.", "values": {"r²SCAN_gap_without_the_coupling_eV": 0.84, "r²SCAN_gap_with_the_coupling_eV": 0.7, "valence_top_at": "zone-boundary point k = (0.5, 0.5, −0.5)", "conduction_bottom_at": "zone-boundary point k = (0, 0, 0.5)", "valence_spin_splitting_meV": 0, "valence_spin_splitting_coefficient_α_eV_Å": 0, "conduction_spin_splitting_meV": 0, "conduction_spin_splitting_coefficient_α_eV_Å": 0}, "structure": {"cell": {"a": 7.575, "b": 12.673, "c": 7.129, "beta": 110.73}, "sites": [["Na", "4g", 0, 0.1752, 0], ["Sr", "4h", 0, 0.3361, 0.5], ["U", "2c", 0, 0, 0.5], ["Se", "4i", 0.2106, 0, 0.2657], ["Se", "8j", 0.2281, 0.1498, 0.7381]], "relaxed_in": "r²SCAN+rVV10", "starting_structure": "a calculated one from the Alexandria database"}, "ground_state": {"method": "r²SCAN+rVV10", "program": "dft", "energy_above_hull_meV_per_atom": 90, "magnetic_order": "none"}, "notes_on_the_results": {"notes": ["Without the coupling, neither edge is a threefold level that lies clear of the other bands, so no split-off energy is given.", "The remaining notes are on the crystal's structure and ground state.", "At its size, the gap in r²SCAN+rVV10 is typically 20 to 40% too narrow, by our tests, and can be under half the real one."]}, "run_times": {"this_property": ["r²SCAN single point, 2 runs (11 atoms): 14 s (30 k-points) and 32 s (120 k-points) on 4 vCPUs (Intel Xeon).", "r²SCAN single point with band energies, 2 runs (11 atoms, 80 k-points): 10 s (bands at 131 k-points) and 14 s (bands at 53 k-points) on 16 vCPUs.", "r²SCAN+SOC single point with band energies (11 atoms, 60 k-points, with a search for the band edges over many further k-points): 33 s on 16 vCPUs (Intel Xeon).", "Together these used 18 vCPU-minutes."]}}